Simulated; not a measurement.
{"material": "VPd₃ on 6H-SiC(000-1)", "family": "contacts to silicon carbide", "design": {"semiconductor": "6H-SiC", "face": "(000-1)", "contact": "VPd3"}, "name": "VPd₃ on 6H-SiC(000-1)", "semiconductor": "6H-SiC", "semiconductor_face": "(000-1)", "contact": "VPd3", "contact_structure": "relaxed from COD 2311010", "contact_space_group": "I4/mmm", "spin": "none, so any magnetic order is left out", "terminating_element": null, "segregated_element": null, "method": "Periodic cells of alternating semiconductor and contact, each with two interfaces and its own orientation of the contact, which takes the strain. The learned potential PET-MAD chose each cell's endings and arrangement. Our DFT code then relaxed all but the semiconductor's middle in r²SCAN (PAW, 480 eV). A barrier joins r²SCAN's Fermi level to the bulk's HSE06 band edges through the electrostatic potential in that middle, with spin–orbit coupling in the valence edge. It is the named face's, and the interface energy is the mean of that face's and the opposite one's. The interface energy is against the bulk semiconductor and the strained contact, whose strain energy is the learned potential's, at the chemical potentials given, and against the pure element for any added atoms. A relaxation has settled once its forces are under 0.12 eV/Å and the next step promises under 0.03 eV, or once they are under 0.35 eV/Å and two steps have gained under 0.03 eV.", "check_against_measurements": {"summary": "This method failed its comparison with measurements on such contacts. Against 8 published barriers of cleanly laid or reacted contacts on bare 6H-SiC, it was 0.39 eV off (root mean square), and 0.18 eV too high on average. Seven more, on oxygen-covered 3C-SiC, were 0.71 eV too low. Over all 15, the difference between two contacts was 0.51 eV off, which is worse than the 0.41 eV of predicting none, and had the right sign in only 12 of 23 pairs that differ by 0.2 eV or more. Most compounds, and interface energies, are unchecked. The calculated gaps are 0.11 to 0.14 eV under the measured ones in Hara's thesis (Kyoto University). So these values are this method's, and aren't known to be a real contact's.", "properties": {}}, "notes": ["on this polar face the barrier is rough, as the potential's slope in the semiconductor's middle is followed in a straight line to the face", "every interface is clean and at 0 K; the search lets the outer 3 to 4 Å of each crystal mix, which for a reactive metal can take up most or all of the contact, as that may be only 11 Å thick", "the search is short and can miss the lowest arrangement, and the barriers have no image lowering or band bending", "the k-mesh is shifted to leave out the zone's centre, so states at a band's very edge aren't sampled; a negative barrier means that the Fermi level lies in the band, and its size is rough", "VASP supplied the band edges' small steps from the k-mesh to the true extrema, and the spin–orbit shift", "the search could add or remove outer atoms, so the element that meets the contact needn't be the one that usually ends this face"], "electron_barrier_eV": 1.16, "hole_barrier_eV": 1.75, "hse06_band_gap_eV": 2.91, "interface_energy_J_per_m2": 0.93, "values_are": "means over the cells", "cells_without_a_result": 0, "barrier_standard_error_eV": 0.16, "barrier_standard_error_is": "from the 0.27 eV by which such a contact's cells usually scatter", "chemical_potentials_against_the_elements_eV": {"Si": -0.36, "C": -0.36, "V": -0.49, "Pd": -0.16}, "cells": [{"contact_face": "(001)", "contact_strains_percent": [2.0, -1.9], "area_angstrom2": 73.8, "formula": "C72Pd53Si82V15", "electron_barrier_eV": 1.0, "hole_barrier_eV": 1.91, "interface_energy_J_per_m2": 0.98, "rough_electron_barrier_at_the_opposite_face_eV": 1.47, "k_mesh": [6, 2, 1], "largest_force_eV_per_angstrom": 0.106, "relaxation_settled": true, "thickest_mixed_layer_angstrom": 0.2, "contact_atoms": 68, "contact_atoms_over_3.6_angstrom_from_the_semiconductors": 44, "structure_from_the_learned_potential": {"lattice_angstrom": [[4.615, 2.664, 0.0], [-9.23, 10.658, 0.0], [-2.907, 1.258, 35.805]], "species": ["V", "V", "V", "V", "Pd", "Pd", "Pd", "V", "Pd", "Pd", "Si", "Pd", "Pd", "Pd", "Pd", "Pd", "Pd", "Pd", "Pd", "Pd", "Si", "Si", "Si", "Si", "Si", "Si", "Si", "Si", "Si", "C", "C", "C", "C", "C", "C", "C", "C", "C", "Si", "Si", "Si", "Si", "Si", "Si", "Si", "Si", "Si", "C", "C", "C", "C", "C", "C", "C", "C", "C", "Si", "Si", "Si", "Si", "Si", "Si", "Si", "Si", "Si", "C", "C", "C", "C", "C", "C", "C", "C", "C", "Si", "Si", "Si", "Si", "Si", "Si", "Si", "Si", "Si", "C", "C", "C", "C", "C", "C", "C", "C", "C", "Si", "Si", "Si", "Si", "Si", "Si", "Si", "Si", "Si", "C", "C", "C", "C", "C", "C", "C", "C", "C", "Si", "Si", "Si", "Si", "Si", "Si", "Si", "Si", "Si", "C", "C", "C", "C", "C", "C", "C", "C", "C", "Si", "Si", "Si", "Si", "Si", "Si", "Si", "Si", "Si", "C", "C", "C", "C", "C", "C", "C", "C", "C", "Si", "Si", "Si", "Si", "Si", "Si", "Si", "Si", "Si", "C", "C", "C", "C", "C", "C", "C", "C", "C", "Si", "Si", "Si", "Si", "Si", "Si", "Si", "Si", "Si", "Pd", "Pd", "Pd", "Pd", "Pd", "Pd", "Pd", "Pd", "Pd", "Pd", "Pd", "Pd", "Pd", "Pd", "V", "V", "V", "V", "V", "Pd", "Pd", "Pd", "Pd", "Pd", "Pd", "Pd", "Pd", "Pd", "Pd", "V", "Pd", "V", "Pd", "V", "Pd", "V", "Pd", "V", "Pd", "Pd", "Pd", "Pd", "Pd", "Pd", "Pd", "Pd", "Pd", "Pd", "Pd"], "cartesian_positions_angstrom": [[-1.901, 7.724, -14.65], [-4.58, 12.528, -14.651], [-2.615, 4.013, -14.634], [0.984, 2.926, -14.613], [-6.871, 11.193, -14.591], [-1.303, 1.626, -14.581], [-3.251, 10.093, -14.573], [-5.502, 8.803, -14.594], [-4.102, 6.325, -14.536], [-0.426, 5.485, -14.491], [0.069, 7.257, -12.786], [-5.968, 6.893, -12.717], [1.418, 4.773, -12.71], [-7.463, 9.291, -12.697], [2.931, 2.438, -12.688], [0.6, 1.144, -12.657], [-5.132, 10.58, -12.625], [-0.91, 3.461, -12.595], [-3.672, 8.256, -12.565], [-2.301, 5.823, -12.539], [-3.106, 7.102, -10.43], [-1.55, 4.441, -10.434], [-4.618, 9.759, -10.429], [-0.007, 1.773, -10.43], [0.008, 7.12, -10.396], [3.072, 1.778, -10.41], [-7.684, 9.77, -10.393], [1.548, 4.448, -10.386], [-6.148, 7.1, -10.377], [-1.538, 6.226, -9.792], [0.002, 3.554, -9.776], [-4.615, 11.548, -9.774], [-3.08, 8.884, -9.764], [-7.687, 11.546, -9.767], [-3.078, 3.562, -9.759], [-6.148, 8.879, -9.755], [3.08, 3.56, -9.76], [-4.614, 6.216, -9.743], [-1.539, 6.22, -7.877], [-4.615, 11.546, -7.869], [-3.074, 3.557, -7.867], [-0.001, 3.554, -7.871], [-7.692, 11.547, -7.868], [-3.079, 8.881, -7.864], [3.079, 3.554, -7.866], [-4.613, 6.218, -7.858], [-6.152, 8.883, -7.861], [-0.0, 5.331, -7.257], [-1.54, 7.994, -7.251], [-3.077, 10.659, -7.249], [1.538, 2.666, -7.253], [-6.152, 10.66, -7.249], [-9.229, 10.658, -7.25], [-3.072, 5.332, -7.248], [-1.537, 2.666, -7.251], [-4.616, 7.995, -7.244], [-6.152, 10.66, -5.35], [-4.613, 7.994, -5.348], [-3.076, 10.659, -5.35], [-3.073, 5.331, -5.351], [-1.537, 7.993, -5.352], [-1.537, 2.666, -5.352], [0.001, 5.331, -5.354], [0.002, 0.0, -5.351], [1.539, 2.667, -5.353], [1.539, 0.891, -4.721], [-6.152, 8.882, -4.72], [-4.614, 11.546, -4.72], [-4.614, 6.217, -4.72], [-3.075, 8.882, -4.72], [1.539, 6.218, -4.722], [-1.536, 6.218, -4.72], [3.078, 3.554, -4.721], [0.001, 3.554, -4.722], [1.538, 0.888, -2.831], [-6.153, 8.882, -2.831], [-4.615, 11.546, -2.831], [-4.615, 6.217, -2.831], [-3.077, 8.882, -2.831], [1.538, 6.217, -2.831], [-1.538, 6.217, -2.831], [3.077, 3.553, -2.831], [0.0, 3.553, -2.831], [0.0, 1.776, -2.204], [-7.692, 9.77, -2.204], [-6.153, 12.434, -2.204], [-1.538, 9.77, -2.204], [-4.615, 9.77, -2.204], [0.0, 7.105, -2.204], [-3.077, 7.105, -2.204], [1.538, 4.441, -2.204], [-1.538, 4.441, -2.204], [0.0, 1.776, -0.317], [-7.692, 9.77, -0.317], [-6.153, 12.434, -0.317], [-1.538, 9.77, -0.317], [-4.615, 9.77, -0.317], [0.0, 7.105, -0.317], [-3.077, 7.105, -0.317], [1.538, 4.441, -0.317], [-1.538, 4.441, -0.317], [-6.153, 10.658, 0.307], [-4.615, 7.993, 0.307], [-3.077, 10.658, 0.307], [-3.077, 5.329, 0.307], [-1.538, 7.993, 0.307], [-1.538, 2.664, 0.307], [0.0, 5.329, 0.307], [0.0, 0.0, 0.307], [1.538, 2.664, 0.307], [-6.153, 10.658, 2.2], [-4.615, 7.993, 2.2], [-3.077, 10.658, 2.2], [-3.077, 5.329, 2.2], [-1.538, 7.993, 2.2], [-1.538, 2.664, 2.2], [0.0, 5.329, 2.2], [0.0, 0.0, 2.2], [1.538, 2.664, 2.2], [0.0, 1.776, 2.831], [-7.692, 9.77, 2.831], [-6.153, 12.434, 2.831], [-1.538, 9.77, 2.831], [-4.615, 9.77, 2.831], [0.0, 7.105, 2.831], [-3.077, 7.105, 2.831], [1.538, 4.441, 2.831], [-1.538, 4.441, 2.831], [0.001, 1.772, 4.712], [-7.693, 9.766, 4.716], [-6.152, 12.429, 4.719], [-1.54, 9.77, 4.719], [-4.617, 9.768, 4.716], [0.002, 7.106, 4.71], [-3.078, 7.106, 4.713], [1.542, 4.439, 4.71], [-1.535, 4.441, 4.712], [1.536, 0.883, 5.354], [-6.155, 8.884, 5.358], [-4.613, 11.54, 5.358], [-4.614, 6.216, 5.351], [-3.08, 8.879, 5.353], [1.54, 6.216, 5.342], [-1.537, 6.22, 5.34], [3.078, 3.551, 5.351], [0.006, 3.549, 5.339], [-1.533, 6.22, 7.218], [0.007, 3.551, 7.218], [-3.076, 3.55, 7.223], [-4.614, 6.216, 7.236], [3.078, 3.55, 7.236], [-3.086, 8.878, 7.239], [-7.698, 11.537, 7.24], [-4.615, 11.533, 7.248], [-6.162, 8.884, 7.247], [-1.532, 2.666, 7.843], [-3.069, 5.33, 7.844], [0.004, 5.328, 7.842], [-1.541, 7.989, 7.86], [1.536, 2.661, 7.86], [-4.623, 7.992, 7.872], [-4.618, 13.312, 7.873], [-3.078, 10.647, 7.881], [-6.161, 10.658, 7.882], [-1.484, 2.982, 9.698], [-2.77, 5.209, 9.699], [-0.274, 5.164, 9.708], [-1.571, 8.269, 9.724], [1.763, 2.492, 9.724], [-4.916, 7.848, 9.737], [-4.89, 13.129, 9.738], [-2.762, 10.458, 9.752], [-6.166, 11.023, 9.753], [1.36, 6.108, 11.141], [3.02, 3.828, 11.164], [-4.4, 6.025, 11.164], [-4.262, 11.358, 11.29], [-6.134, 9.273, 11.29], [-3.367, 8.655, 11.291], [1.201, 0.74, 11.292], [-1.489, 6.485, 11.301], [0.259, 3.45, 11.306], [-2.37, 10.29, 13.311], [-6.114, 11.444, 13.31], [0.192, 5.425, 13.386], [-3.257, 6.687, 13.442], [-0.455, 1.822, 13.448], [-1.957, 4.184, 13.549], [1.731, 3.129, 13.595], [-1.031, 7.922, 13.587], [-8.387, 10.072, 13.598], [-4.694, 9.001, 13.599], [3.617, 2.597, 15.378], [1.326, 1.264, 15.43], [-6.572, 9.525, 15.351], [-4.259, 10.848, 15.349], [-3.794, 4.719, 15.322], [-1.492, 6.063, 15.437], [-0.111, 3.657, 15.453], [2.192, 4.999, 15.338], [-2.843, 8.497, 15.431], [-5.158, 7.152, 15.381], [0.368, 5.546, 17.362], [1.775, 3.149, 17.339], [-0.565, 1.791, 17.352], [-8.405, 10.024, 17.337], [-2.42, 10.337, 17.352], [-0.967, 7.932, 17.34], [-3.312, 6.603, 17.351], [-1.978, 4.201, 17.345], [-6.087, 11.381, 17.356], [-4.738, 9.016, 17.337], [2.221, 5.0, 19.271], [-0.094, 3.677, 19.264], [1.279, 1.262, 19.245], [3.597, 2.576, 19.283], [-5.165, 7.136, 19.272], [-2.856, 8.465, 19.237], [-1.463, 6.087, 19.299], [-3.759, 4.774, 19.315], [-4.268, 10.838, 19.308], [-6.584, 9.499, 19.288]]}, "structure_relaxed_in_r2scan": {"lattice_angstrom": [[4.615, 2.664, 0.0], [-9.23, 10.658, 0.0], [-2.933, 1.246, 35.79]], "species": ["V", "V", "V", "V", "Pd", "Pd", "Pd", "V", "Pd", "Pd", "Si", "Pd", "Pd", "Pd", "Pd", "Pd", "Pd", "Pd", "Pd", "Pd", "Si", "Si", "Si", "Si", "Si", "Si", "Si", "Si", "Si", "C", "C", "C", "C", "C", "C", "C", "C", "C", "Si", "Si", "Si", "Si", "Si", "Si", "Si", "Si", "Si", "C", "C", "C", "C", "C", "C", "C", "C", "C", "Si", "Si", "Si", "Si", "Si", "Si", "Si", "Si", "Si", "C", "C", "C", "C", "C", "C", "C", "C", "C", "Si", "Si", "Si", "Si", "Si", "Si", "Si", "Si", "Si", "C", "C", "C", "C", "C", "C", "C", "C", "C", "Si", "Si", "Si", "Si", "Si", "Si", "Si", "Si", "Si", "C", "C", "C", "C", "C", "C", "C", "C", "C", "Si", "Si", "Si", "Si", "Si", "Si", "Si", "Si", "Si", "C", "C", "C", "C", "C", "C", "C", "C", "C", "Si", "Si", "Si", "Si", "Si", "Si", "Si", "Si", "Si", "C", "C", "C", "C", "C", "C", "C", "C", "C", "Si", "Si", "Si", "Si", "Si", "Si", "Si", "Si", "Si", "C", "C", "C", "C", "C", "C", "C", "C", "C", "Si", "Si", "Si", "Si", "Si", "Si", "Si", "Si", "Si", "Pd", "Pd", "Pd", "Pd", "Pd", "Pd", "Pd", "Pd", "Pd", "Pd", "Pd", "Pd", "Pd", "Pd", "V", "V", "V", "V", "V", "Pd", "Pd", "Pd", "Pd", "Pd", "Pd", "Pd", "Pd", "Pd", "Pd", "V", "Pd", "V", "Pd", "V", "Pd", "V", "Pd", "V", "Pd", "Pd", "Pd", "Pd", "Pd", "Pd", "Pd", "Pd", "Pd", "Pd", "Pd"], "cartesian_positions_angstrom": [[-1.916, 7.741, -14.635], [-4.556, 12.541, -14.61], [-2.574, 4.013, -14.617], [1.041, 2.93, -14.594], [-6.848, 11.2, -14.58], [-1.264, 1.64, -14.577], [-3.241, 10.103, -14.576], [-5.497, 8.813, -14.567], [-4.093, 6.308, -14.541], [-0.401, 5.534, -14.486], [0.053, 7.275, -12.789], [-5.952, 6.901, -12.731], [1.449, 4.78, -12.73], [-7.45, 9.306, -12.715], [2.967, 2.442, -12.695], [0.62, 1.179, -12.646], [-5.099, 10.553, -12.629], [-0.903, 3.505, -12.619], [-3.634, 8.238, -12.584], [-2.318, 5.805, -12.543], [-3.109, 7.106, -10.434], [-1.542, 4.429, -10.436], [-4.637, 9.77, -10.421], [-0.002, 1.762, -10.423], [0.011, 7.12, -10.396], [3.076, 1.774, -10.421], [-7.693, 9.768, -10.413], [1.546, 4.431, -10.412], [-6.155, 7.118, -10.4], [-1.536, 6.223, -9.795], [0.002, 3.544, -9.766], [-4.618, 11.55, -9.751], [-3.085, 8.891, -9.77], [-7.682, 11.539, -9.757], [-3.08, 3.555, -9.764], [-6.158, 8.879, -9.734], [3.078, 3.558, -9.754], [-4.621, 6.218, -9.75], [-1.545, 6.216, -7.887], [-4.621, 11.544, -7.867], [-3.08, 3.552, -7.878], [-0.006, 3.546, -7.874], [-7.692, 11.542, -7.871], [-3.086, 8.882, -7.874], [3.075, 3.553, -7.872], [-4.619, 6.216, -7.872], [-6.159, 8.88, -7.86], [-0.006, 5.328, -7.253], [-1.545, 7.99, -7.251], [-3.083, 10.654, -7.236], [1.535, 2.663, -7.244], [-6.157, 10.656, -7.233], [-9.233, 10.658, -7.24], [-3.079, 5.328, -7.248], [-1.544, 2.665, -7.24], [-4.618, 7.99, -7.238], [-6.155, 10.658, -5.348], [-4.617, 7.992, -5.35], [-3.08, 10.656, -5.349], [-3.078, 5.328, -5.356], [-1.542, 7.991, -5.356], [-1.541, 2.665, -5.352], [-0.004, 5.329, -5.357], [-0.002, 0.0, -5.351], [1.536, 2.663, -5.353], [1.536, 0.888, -4.715], [-6.155, 8.88, -4.714], [-4.616, 11.546, -4.713], [-4.618, 6.214, -4.718], [-3.078, 8.879, -4.715], [1.535, 6.216, -4.718], [-1.541, 6.216, -4.718], [3.074, 3.553, -4.716], [-0.002, 3.553, -4.717], [1.538, 0.888, -2.831], [-6.153, 8.882, -2.831], [-4.615, 11.546, -2.831], [-4.615, 6.217, -2.831], [-3.077, 8.882, -2.831], [1.538, 6.217, -2.831], [-1.538, 6.217, -2.831], [3.077, 3.553, -2.831], [0.0, 3.553, -2.831], [0.0, 1.776, -2.204], [-7.692, 9.77, -2.204], [-6.153, 12.434, -2.204], [-1.538, 9.77, -2.204], [-4.615, 9.77, -2.204], [0.0, 7.105, -2.204], [-3.077, 7.105, -2.204], [1.538, 4.441, -2.204], [-1.538, 4.441, -2.204], [0.0, 1.776, -0.317], [-7.692, 9.77, -0.317], [-6.153, 12.434, -0.317], [-1.538, 9.77, -0.317], [-4.615, 9.77, -0.317], [0.0, 7.105, -0.317], [-3.077, 7.105, -0.317], [1.538, 4.441, -0.317], [-1.538, 4.441, -0.317], [-6.153, 10.658, 0.307], [-4.615, 7.993, 0.307], [-3.077, 10.658, 0.307], [-3.077, 5.329, 0.307], [-1.538, 7.993, 0.307], [-1.538, 2.664, 0.307], [0.0, 5.329, 0.307], [0.0, 0.0, 0.307], [1.538, 2.664, 0.307], [-6.153, 10.658, 2.2], [-4.615, 7.993, 2.2], [-3.077, 10.658, 2.2], [-3.077, 5.329, 2.2], [-1.538, 7.993, 2.2], [-1.538, 2.664, 2.2], [0.0, 5.329, 2.2], [0.0, 0.0, 2.2], [1.538, 2.664, 2.2], [0.0, 1.776, 2.831], [-7.692, 9.77, 2.831], [-6.153, 12.434, 2.831], [-1.538, 9.77, 2.831], [-4.615, 9.77, 2.831], [0.0, 7.105, 2.831], [-3.077, 7.105, 2.831], [1.538, 4.441, 2.831], [-1.538, 4.441, 2.831], [0.002, 1.774, 4.718], [-7.694, 9.768, 4.72], [-6.153, 12.431, 4.724], [-1.54, 9.771, 4.724], [-4.617, 9.768, 4.72], [0.002, 7.107, 4.715], [-3.077, 7.107, 4.717], [1.542, 4.441, 4.716], [-1.536, 4.441, 4.716], [1.536, 0.884, 5.351], [-6.156, 8.884, 5.354], [-4.613, 11.541, 5.354], [-4.613, 6.218, 5.349], [-3.081, 8.881, 5.35], [1.539, 6.217, 5.341], [-1.535, 6.221, 5.338], [3.079, 3.552, 5.35], [0.006, 3.552, 5.338], [-1.532, 6.221, 7.221], [0.008, 3.554, 7.221], [-3.076, 3.552, 7.227], [-4.613, 6.218, 7.24], [3.08, 3.552, 7.241], [-3.084, 8.878, 7.24], [-7.698, 11.54, 7.241], [-4.615, 11.536, 7.247], [-6.161, 8.886, 7.246], [-1.53, 2.671, 7.844], [-3.066, 5.331, 7.843], [0.002, 5.329, 7.846], [-1.539, 7.992, 7.858], [1.537, 2.662, 7.86], [-4.625, 7.996, 7.873], [-4.617, 13.311, 7.875], [-3.077, 10.648, 7.878], [-6.161, 10.661, 7.879], [-1.501, 2.994, 9.698], [-2.771, 5.196, 9.696], [-0.279, 5.164, 9.71], [-1.558, 8.276, 9.722], [1.777, 2.504, 9.724], [-4.923, 7.851, 9.738], [-4.893, 13.126, 9.741], [-2.761, 10.455, 9.746], [-6.171, 11.028, 9.748], [1.336, 6.102, 11.148], [3.033, 3.846, 11.165], [-4.384, 6.033, 11.16], [-4.268, 11.344, 11.302], [-6.153, 9.279, 11.305], [-3.368, 8.672, 11.276], [1.212, 0.736, 11.28], [-1.501, 6.506, 11.298], [0.272, 3.434, 11.301], [-2.358, 10.279, 13.3], [-6.119, 11.454, 13.303], [0.202, 5.43, 13.384], [-3.282, 6.703, 13.429], [-0.454, 1.795, 13.44], [-1.939, 4.183, 13.548], [1.726, 3.119, 13.593], [-1.038, 7.923, 13.586], [-8.388, 10.068, 13.572], [-4.698, 8.998, 13.572], [3.618, 2.597, 15.364], [1.328, 1.255, 15.41], [-6.57, 9.522, 15.319], [-4.259, 10.85, 15.315], [-3.795, 4.721, 15.302], [-1.497, 6.069, 15.415], [-0.109, 3.652, 15.434], [2.193, 4.994, 15.326], [-2.846, 8.502, 15.413], [-5.156, 7.152, 15.365], [0.371, 5.548, 17.349], [1.777, 3.15, 17.334], [-0.56, 1.792, 17.351], [-8.408, 10.006, 17.331], [-2.421, 10.329, 17.339], [-0.952, 7.93, 17.335], [-3.308, 6.614, 17.351], [-1.984, 4.204, 17.338], [-6.083, 11.374, 17.35], [-4.755, 9.025, 17.331], [2.226, 5.002, 19.27], [-0.09, 3.677, 19.263], [1.275, 1.258, 19.238], [3.595, 2.574, 19.282], [-5.169, 7.137, 19.275], [-2.86, 8.464, 19.215], [-1.451, 6.093, 19.302], [-3.752, 4.788, 19.327], [-4.283, 10.834, 19.316], [-6.596, 9.49, 19.288]]}}, {"contact_face": "(112)", "contact_strains_percent": [-1.9, -2.4], "area_angstrom2": 49.2, "formula": "C54Pd35Si60V11", "electron_barrier_eV": 1.06, "hole_barrier_eV": 1.85, "interface_energy_J_per_m2": 1.05, "rough_electron_barrier_at_the_opposite_face_eV": 1.41, "k_mesh": [6, 4, 1], "largest_force_eV_per_angstrom": 0.043, "relaxation_settled": true, "thickest_mixed_layer_angstrom": 0.0, "contact_atoms": 46, "contact_atoms_over_3.6_angstrom_from_the_semiconductors": 32, "structure_from_the_learned_potential": {"lattice_angstrom": [[4.615, 2.664, 0.0], [-4.615, 7.993, 0.0], [0.696, -3.656, 37.851]], "species": ["V", "V", "Pd", "Pd", "Pd", "Pd", "Pd", "Pd", "V", "Pd", "V", "Pd", "Pd", "Pd", "Pd", "Pd", "Si", "Si", "Si", "Si", "Si", "Si", "C", "C", "C", "C", "C", "C", "Si", "Si", "Si", "Si", "Si", "Si", "C", "C", "C", "C", "C", "C", "Si", "Si", "Si", "Si", "Si", "Si", "C", "C", "C", "C", "C", "C", "Si", "Si", "Si", "Si", "Si", "Si", "C", "C", "C", "C", "C", "C", "Si", "Si", "Si", "Si", "Si", "Si", "C", "C", "C", "C", "C", "C", "Si", "Si", "Si", "Si", "Si", "Si", "C", "C", "C", "C", "C", "C", "Si", "Si", "Si", "Si", "Si", "Si", "C", "C", "C", "C", "C", "C", "Si", "Si", "Si", "Si", "Si", "Si", "C", "C", "C", "C", "C", "C", "Si", "Si", "Si", "Si", "Si", "Si", "C", "C", "C", "C", "C", "C", "Si", "Si", "Si", "Si", "Si", "Si", "Pd", "Pd", "Pd", "Pd", "Pd", "Pd", "Pd", "Pd", "Pd", "Pd", "Pd", "V", "V", "V", "V", "V", "Pd", "Pd", "Pd", "Pd", "Pd", "Pd", "V", "V", "Pd", "Pd", "Pd", "Pd", "Pd", "Pd"], "cartesian_positions_angstrom": [[0.04, 3.849, -15.018], [-2.283, 7.81, -14.968], [0.009, 9.177, -14.993], [-2.258, 5.194, -14.956], [2.351, 5.192, -14.95], [2.306, 2.524, -14.944], [0.036, 1.184, -14.934], [0.015, 6.507, -14.917], [0.781, 7.92, -12.868], [-1.476, 9.243, -12.709], [3.082, 3.839, -12.68], [-3.82, 7.829, -12.663], [-1.576, 3.874, -12.66], [0.815, 5.194, -12.653], [0.764, 2.528, -12.623], [-1.517, 6.565, -12.46], [0.039, 1.805, -10.431], [0.017, 7.093, -10.432], [-1.53, 9.731, -10.421], [1.475, 4.465, -10.429], [-3.078, 7.114, -10.419], [-1.548, 4.414, -10.366], [3.069, 3.563, -9.891], [-1.536, 6.208, -9.763], [0.012, 8.875, -9.76], [-3.071, 8.882, -9.744], [1.528, 6.21, -9.715], [-0.005, 3.553, -9.719], [3.074, 3.562, -7.919], [0.006, 8.877, -7.872], [-3.072, 8.882, -7.867], [-1.538, 6.218, -7.865], [-0.001, 3.557, -7.85], [1.532, 6.218, -7.845], [4.606, 2.671, -7.271], [1.549, 2.67, -7.262], [3.077, 5.322, -7.252], [-1.536, 7.994, -7.247], [1.541, 7.997, -7.238], [-0.006, 5.331, -7.231], [-3.075, 5.332, -5.346], [-1.537, 7.994, -5.352], [-1.537, 2.659, -5.352], [-0.001, 5.33, -5.343], [-0.003, 0.003, -5.362], [1.545, 2.668, -5.358], [-0.001, 8.885, -4.722], [1.537, 0.89, -4.727], [1.541, 6.217, -4.719], [-1.538, 6.219, -4.715], [3.078, 3.551, -4.719], [0.002, 3.549, -4.723], [0.0, 8.882, -2.831], [1.538, 0.888, -2.831], [1.538, 6.217, -2.831], [-1.538, 6.217, -2.831], [3.077, 3.553, -2.831], [0.0, 3.553, -2.831], [-1.538, 9.77, -2.204], [0.0, 1.776, -2.204], [0.0, 7.105, -2.204], [-3.077, 7.105, -2.204], [1.538, 4.441, -2.204], [-1.538, 4.441, -2.204], [-1.538, 9.77, -0.317], [0.0, 1.776, -0.317], [0.0, 7.105, -0.317], [-3.077, 7.105, -0.317], [1.538, 4.441, -0.317], [-1.538, 4.441, -0.317], [-3.077, 5.329, 0.307], [-1.538, 7.993, 0.307], [-1.538, 2.664, 0.307], [0.0, 5.329, 0.307], [0.0, 0.0, 0.307], [1.538, 2.664, 0.307], [-3.077, 5.329, 2.2], [-1.538, 7.993, 2.2], [-1.538, 2.664, 2.2], [0.0, 5.329, 2.2], [0.0, 0.0, 2.2], [1.538, 2.664, 2.2], [-1.538, 9.77, 2.831], [0.0, 1.776, 2.831], [0.0, 7.105, 2.831], [-3.077, 7.105, 2.831], [1.538, 4.441, 2.831], [-1.538, 4.441, 2.831], [-1.538, 9.767, 4.717], [-0.001, 1.774, 4.717], [-0.001, 7.104, 4.717], [-3.076, 7.104, 4.717], [1.538, 4.439, 4.717], [-1.538, 4.438, 4.717], [0.002, 8.881, 5.347], [1.536, 0.888, 5.348], [1.537, 6.216, 5.347], [-1.539, 6.213, 5.348], [3.076, 3.548, 5.348], [0.001, 3.551, 5.348], [1.535, 6.216, 7.23], [0.004, 3.551, 7.23], [-1.539, 6.21, 7.23], [0.002, 8.88, 7.23], [3.076, 3.545, 7.231], [1.534, 0.887, 7.231], [-1.538, 2.661, 7.84], [-1.54, 7.99, 7.841], [-0.0, 5.326, 7.873], [1.538, 2.661, 7.877], [-3.078, 5.326, 7.874], [-4.615, 7.99, 7.875], [-1.536, 2.658, 9.715], [-1.54, 7.99, 9.716], [0.0, 5.326, 9.768], [1.54, 2.66, 9.775], [-3.079, 5.325, 9.771], [-4.614, 7.988, 9.773], [1.548, 6.206, 10.38], [-0.009, 3.547, 10.386], [3.078, 3.555, 10.386], [-0.013, 8.873, 10.385], [-1.539, 6.221, 10.38], [-3.068, 8.873, 10.39], [1.836, 6.033, 12.24], [-0.285, 3.391, 12.252], [3.069, 3.853, 12.257], [-1.529, 6.529, 12.242], [-0.286, 8.705, 12.255], [-2.793, 8.715, 12.26], [0.257, 1.605, 13.705], [-3.335, 6.905, 13.702], [0.28, 6.875, 13.726], [1.261, 4.27, 13.76], [-1.543, 4.739, 13.782], [3.077, 2.066, 13.829], [-1.507, 6.779, 15.96], [3.048, 4.159, 15.97], [0.787, 8.13, 16.103], [0.748, 2.855, 16.117], [-3.84, 8.141, 16.092], [0.742, 5.486, 16.158], [-1.563, 9.422, 16.37], [-1.546, 4.048, 16.302], [-3.092, 6.838, 18.282], [-0.807, 2.838, 18.315], [1.545, 4.17, 18.339], [-0.792, 8.111, 18.358], [3.833, 2.82, 18.374], [1.523, 6.842, 18.385], [1.505, 1.499, 18.406], [-0.808, 5.472, 18.338], [-0.037, 6.843, 20.722], [2.278, 2.841, 20.653], [-0.026, 1.497, 20.665], [-2.324, 5.5, 20.649], [-2.324, 8.167, 20.63], [-0.015, 4.168, 20.618], [-0.028, 9.481, 20.619], [2.266, 5.498, 20.631]]}, "structure_relaxed_in_r2scan": {"lattice_angstrom": [[4.615, 2.664, 0.0], [-4.615, 7.993, 0.0], [0.762, -3.586, 37.817]], "species": ["V", "V", "Pd", "Pd", "Pd", "Pd", "Pd", "Pd", "V", "Pd", "V", "Pd", "Pd", "Pd", "Pd", "Pd", "Si", "Si", "Si", "Si", "Si", "Si", "C", "C", "C", "C", "C", "C", "Si", "Si", "Si", "Si", "Si", "Si", "C", "C", "C", "C", "C", "C", "Si", "Si", "Si", "Si", "Si", "Si", "C", "C", "C", "C", "C", "C", "Si", "Si", "Si", "Si", "Si", "Si", "C", "C", "C", "C", "C", "C", "Si", "Si", "Si", "Si", "Si", "Si", "C", "C", "C", "C", "C", "C", "Si", "Si", "Si", "Si", "Si", "Si", "C", "C", "C", "C", "C", "C", "Si", "Si", "Si", "Si", "Si", "Si", "C", "C", "C", "C", "C", "C", "Si", "Si", "Si", "Si", "Si", "Si", "C", "C", "C", "C", "C", "C", "Si", "Si", "Si", "Si", "Si", "Si", "C", "C", "C", "C", "C", "C", "Si", "Si", "Si", "Si", "Si", "Si", "Pd", "Pd", "Pd", "Pd", "Pd", "Pd", "Pd", "Pd", "Pd", "Pd", "Pd", "V", "V", "V", "V", "V", "Pd", "Pd", "Pd", "Pd", "Pd", "Pd", "V", "V", "Pd", "Pd", "Pd", "Pd", "Pd", "Pd"], "cartesian_positions_angstrom": [[-0.007, 3.786, -14.973], [-2.311, 7.738, -14.907], [-0.028, 9.122, -15.002], [-2.307, 5.135, -14.944], [2.321, 5.136, -14.93], [2.277, 2.479, -14.918], [-0.004, 1.115, -14.925], [-0.019, 6.444, -14.899], [0.722, 7.828, -12.849], [-1.547, 9.15, -12.725], [3.047, 3.762, -12.612], [-3.877, 7.732, -12.654], [-1.626, 3.798, -12.65], [0.766, 5.115, -12.638], [0.701, 2.438, -12.66], [-1.581, 6.479, -12.533], [0.053, 1.832, -10.427], [0.028, 7.104, -10.434], [-1.512, 9.747, -10.438], [1.481, 4.501, -10.422], [-3.073, 7.141, -10.428], [-1.537, 4.421, -10.38], [3.08, 3.584, -9.901], [-1.532, 6.222, -9.777], [0.024, 8.89, -9.755], [-3.059, 8.904, -9.744], [1.539, 6.238, -9.699], [0.005, 3.574, -9.708], [3.082, 3.574, -7.923], [0.016, 8.887, -7.874], [-3.064, 8.896, -7.873], [-1.53, 6.228, -7.872], [0.007, 3.569, -7.848], [1.54, 6.234, -7.84], [4.614, 2.682, -7.27], [1.557, 2.682, -7.257], [3.084, 5.332, -7.246], [-1.528, 8.003, -7.247], [1.55, 8.011, -7.229], [0.002, 5.343, -7.225], [-3.07, 5.34, -5.345], [-1.533, 7.999, -5.354], [-1.534, 2.664, -5.351], [0.001, 5.338, -5.342], [-0.001, 0.01, -5.364], [1.55, 2.674, -5.358], [0.002, 8.891, -4.72], [1.54, 0.894, -4.726], [1.544, 6.223, -4.716], [-1.534, 6.226, -4.711], [3.081, 3.557, -4.716], [0.006, 3.556, -4.721], [0.0, 8.882, -2.831], [1.538, 0.888, -2.831], [1.538, 6.217, -2.831], [-1.538, 6.217, -2.831], [3.077, 3.553, -2.831], [0.0, 3.553, -2.831], [-1.538, 9.77, -2.204], [0.0, 1.776, -2.204], [0.0, 7.105, -2.204], [-3.077, 7.105, -2.204], [1.538, 4.441, -2.204], [-1.538, 4.441, -2.204], [-1.538, 9.77, -0.317], [0.0, 1.776, -0.317], [0.0, 7.105, -0.317], [-3.077, 7.105, -0.317], [1.538, 4.441, -0.317], [-1.538, 4.441, -0.317], [-3.077, 5.329, 0.307], [-1.538, 7.993, 0.307], [-1.538, 2.664, 0.307], [0.0, 5.329, 0.307], [0.0, 0.0, 0.307], [1.538, 2.664, 0.307], [-3.077, 5.329, 2.2], [-1.538, 7.993, 2.2], [-1.538, 2.664, 2.2], [0.0, 5.329, 2.2], [0.0, 0.0, 2.2], [1.538, 2.664, 2.2], [-1.538, 9.77, 2.831], [0.0, 1.776, 2.831], [0.0, 7.105, 2.831], [-3.077, 7.105, 2.831], [1.538, 4.441, 2.831], [-1.538, 4.441, 2.831], [-1.541, 9.768, 4.718], [-0.004, 1.776, 4.718], [-0.004, 7.105, 4.718], [-3.079, 7.105, 4.718], [1.535, 4.44, 4.718], [-1.542, 4.439, 4.718], [-0.001, 8.882, 5.348], [1.532, 0.889, 5.347], [1.532, 6.218, 5.348], [-1.542, 6.214, 5.348], [3.072, 3.549, 5.347], [-0.002, 3.553, 5.347], [1.526, 6.218, 7.234], [-0.004, 3.553, 7.234], [-1.546, 6.21, 7.234], [-0.003, 8.883, 7.234], [3.069, 3.546, 7.234], [1.526, 0.889, 7.234], [-1.546, 2.662, 7.838], [-1.547, 7.992, 7.837], [-0.009, 5.327, 7.874], [1.529, 2.663, 7.875], [-3.085, 5.327, 7.876], [-4.623, 7.992, 7.874], [-1.55, 2.661, 9.711], [-1.55, 7.992, 9.71], [-0.012, 5.327, 9.777], [1.525, 2.663, 9.779], [-3.09, 5.326, 9.781], [-4.626, 7.99, 9.778], [1.537, 6.207, 10.383], [-0.025, 3.548, 10.388], [3.064, 3.558, 10.386], [-0.025, 8.875, 10.385], [-1.552, 6.225, 10.387], [-3.078, 8.873, 10.386], [1.816, 6.034, 12.244], [-0.316, 3.396, 12.25], [3.055, 3.882, 12.246], [-1.547, 6.56, 12.243], [-0.307, 8.713, 12.25], [-2.823, 8.724, 12.252], [0.238, 1.601, 13.709], [-3.365, 6.912, 13.717], [0.263, 6.884, 13.73], [1.233, 4.271, 13.761], [-1.566, 4.766, 13.787], [3.041, 2.079, 13.813], [-1.476, 6.765, 15.97], [3.079, 4.174, 15.935], [0.846, 8.117, 16.106], [0.808, 2.836, 16.098], [-3.797, 8.136, 16.114], [0.764, 5.471, 16.166], [-1.468, 9.396, 16.324], [-1.454, 3.999, 16.295], [-3.068, 6.836, 18.274], [-0.783, 2.86, 18.267], [1.58, 4.174, 18.326], [-0.764, 8.118, 18.348], [3.865, 2.828, 18.346], [1.552, 6.848, 18.376], [1.54, 1.502, 18.383], [-0.781, 5.485, 18.332], [-0.012, 6.848, 20.676], [2.315, 2.846, 20.623], [-0.0, 1.5, 20.637], [-2.287, 5.501, 20.648], [-2.298, 8.174, 20.625], [0.014, 4.164, 20.59], [0.001, 9.488, 20.602], [2.299, 5.502, 20.601]]}}, {"contact_face": "(001)", "contact_strains_percent": [-1.9, -5.6], "area_angstrom2": 41.0, "formula": "C40Pd32Si45V9", "electron_barrier_eV": 1.43, "hole_barrier_eV": 1.48, "interface_energy_J_per_m2": 0.77, "rough_electron_barrier_at_the_opposite_face_eV": 1.36, "k_mesh": [6, 4, 1], "largest_force_eV_per_angstrom": 0.111, "relaxation_settled": true, "thickest_mixed_layer_angstrom": 0.3, "contact_atoms": 41, "contact_atoms_over_3.6_angstrom_from_the_semiconductors": 26, "structure_from_the_learned_potential": {"lattice_angstrom": [[4.615, 2.664, 0.0], [-6.153, 5.329, 0.0], [-0.076, 0.363, 36.517]], "species": ["V", "V", "V", "Pd", "Pd", "Pd", "Si", "Pd", "Pd", "Pd", "Pd", "Pd", "Si", "Si", "Si", "Si", "Si", "C", "C", "C", "C", "C", "Si", "Si", "Si", "Si", "Si", "C", "C", "C", "C", "C", "Si", "Si", "Si", "Si", "Si", "C", "C", "C", "C", "C", "Si", "Si", "Si", "Si", "Si", "C", "C", "C", "C", "C", "Si", "Si", "Si", "Si", "Si", "C", "C", "C", "C", "C", "Si", "Si", "Si", "Si", "Si", "C", "C", "C", "C", "C", "Si", "Si", "Si", "Si", "Si", "C", "C", "C", "C", "C", "Si", "Si", "Si", "Si", "Si", "C", "C", "C", "C", "C", "Si", "Si", "Si", "Si", "Pd", "Pd", "Pd", "Pd", "Pd", "Pd", "Pd", "Pd", "Pd", "V", "V", "V", "Pd", "Pd", "Pd", "Pd", "Pd", "Pd", "Pd", "Pd", "Pd", "V", "V", "V", "Pd", "Pd", "Pd", "Pd", "Pd", "Pd"], "cartesian_positions_angstrom": [[1.04, 2.717, -15.004], [-2.775, 3.541, -14.954], [-1.577, 7.124, -14.94], [-1.284, 1.41, -14.803], [-0.397, 4.819, -14.778], [-3.867, 5.834, -14.709], [-0.938, 3.057, -12.999], [1.454, 4.397, -12.804], [-0.079, 6.698, -12.763], [3.205, 2.298, -12.735], [0.657, 1.394, -12.661], [-2.177, 4.998, -12.634], [1.537, 4.439, -10.423], [-3.056, 7.103, -10.42], [-4.617, 4.437, -10.415], [0.012, 1.776, -10.392], [-1.564, 4.453, -10.386], [-0.014, 3.559, -9.784], [-4.597, 6.215, -9.772], [3.082, 3.559, -9.775], [-3.083, 3.547, -9.758], [-1.533, 6.223, -9.743], [3.078, 3.555, -7.875], [-0.004, 3.556, -7.879], [-4.61, 6.218, -7.87], [-3.078, 3.552, -7.866], [-1.536, 6.22, -7.855], [1.537, 2.668, -7.26], [-1.538, 2.666, -7.252], [0.002, 0.005, -7.251], [-3.076, 5.329, -7.246], [0.0, 5.328, -7.246], [-3.076, 5.33, -5.35], [-1.537, 2.665, -5.354], [0.002, 5.328, -5.35], [0.001, 0.002, -5.352], [1.539, 2.666, -5.356], [1.538, 0.89, -4.721], [-3.076, 3.553, -4.72], [-1.537, 6.218, -4.721], [3.076, 3.553, -4.722], [0.001, 3.551, -4.721], [1.538, 0.888, -2.831], [-3.077, 3.553, -2.831], [-1.538, 6.217, -2.831], [3.077, 3.553, -2.831], [0.0, 3.553, -2.831], [0.0, 1.776, -2.204], [-4.615, 4.441, -2.204], [-3.077, 7.105, -2.204], [1.538, 4.441, -2.204], [-1.538, 4.441, -2.204], [0.0, 1.776, -0.317], [-4.615, 4.441, -0.317], [-3.077, 7.105, -0.317], [1.538, 4.441, -0.317], [-1.538, 4.441, -0.317], [-3.077, 5.329, 0.307], [-1.538, 2.664, 0.307], [0.0, 5.329, 0.307], [0.0, 0.0, 0.307], [1.538, 2.664, 0.307], [-3.077, 5.329, 2.2], [-1.538, 2.664, 2.2], [0.0, 5.329, 2.2], [0.0, 0.0, 2.2], [1.538, 2.664, 2.2], [0.0, 1.776, 2.831], [-4.615, 4.441, 2.831], [-3.077, 7.105, 2.831], [1.538, 4.441, 2.831], [-1.538, 4.441, 2.831], [0.006, 1.779, 4.713], [-4.607, 4.436, 4.723], [-3.074, 7.1, 4.707], [1.532, 4.446, 4.727], [-1.547, 4.434, 4.729], [1.542, 0.89, 5.332], [-3.08, 3.544, 5.397], [-1.533, 6.215, 5.328], [3.08, 3.554, 5.32], [-0.007, 3.552, 5.369], [3.089, 3.547, 7.189], [-1.565, 6.203, 7.208], [-4.586, 6.202, 7.225], [-0.011, 3.549, 7.267], [-3.089, 3.563, 7.338], [-6.135, 5.331, 7.802], [1.547, 2.666, 7.811], [-3.072, 5.341, 7.846], [-1.533, 2.627, 7.899], [-0.043, 5.321, 7.912], [1.868, 2.662, 9.645], [-1.642, 7.914, 9.675], [-1.52, 2.256, 9.764], [-0.468, 5.34, 9.765], [-2.918, 5.877, 9.952], [0.403, 1.742, 11.183], [1.225, 4.514, 11.245], [-4.8, 4.35, 11.38], [-1.524, 3.91, 11.391], [3.102, 2.484, 11.86], [-1.336, 1.936, 13.428], [-4.1, 6.032, 13.462], [-0.414, 5.25, 13.485], [0.972, 3.087, 13.671], [-2.812, 3.925, 13.694], [-1.654, 7.446, 13.788], [-2.222, 5.702, 15.577], [1.43, 4.841, 15.583], [0.364, 1.275, 15.582], [-4.517, 4.362, 15.677], [-0.885, 3.519, 15.606], [2.674, 2.61, 15.545], [-1.715, 7.487, 17.624], [-2.693, 3.944, 17.626], [0.91, 3.052, 17.61], [-1.402, 1.727, 17.618], [-3.995, 6.156, 17.626], [-0.413, 5.259, 17.635], [2.695, 2.623, 19.653], [-4.518, 4.369, 19.64], [-0.907, 3.489, 19.621], [0.402, 1.274, 19.65], [-2.216, 5.708, 19.666], [1.393, 4.83, 19.618]]}, "structure_relaxed_in_r2scan": {"lattice_angstrom": [[4.615, 2.664, 0.0], [-6.153, 5.329, 0.0], [-0.102, 0.383, 36.494]], "species": ["V", "V", "V", "Pd", "Pd", "Pd", "Si", "Pd", "Pd", "Pd", "Pd", "Pd", "Si", "Si", "Si", "Si", "Si", "C", "C", "C", "C", "C", "Si", "Si", "Si", "Si", "Si", "C", "C", "C", "C", "C", "Si", "Si", "Si", "Si", "Si", "C", "C", "C", "C", "C", "Si", "Si", "Si", "Si", "Si", "C", "C", "C", "C", "C", "Si", "Si", "Si", "Si", "Si", "C", "C", "C", "C", "C", "Si", "Si", "Si", "Si", "Si", "C", "C", "C", "C", "C", "Si", "Si", "Si", "Si", "Si", "C", "C", "C", "C", "C", "Si", "Si", "Si", "Si", "Si", "C", "C", "C", "C", "C", "Si", "Si", "Si", "Si", "Pd", "Pd", "Pd", "Pd", "Pd", "Pd", "Pd", "Pd", "Pd", "V", "V", "V", "Pd", "Pd", "Pd", "Pd", "Pd", "Pd", "Pd", "Pd", "Pd", "V", "V", "V", "Pd", "Pd", "Pd", "Pd", "Pd", "Pd"], "cartesian_positions_angstrom": [[1.101, 2.698, -14.949], [-2.725, 3.526, -14.958], [-1.573, 7.117, -14.87], [-1.25, 1.405, -14.798], [-0.38, 4.83, -14.77], [-3.859, 5.788, -14.683], [-0.857, 3.062, -12.995], [1.492, 4.442, -12.823], [-0.035, 6.656, -12.756], [3.098, 2.262, -12.757], [0.59, 1.274, -12.662], [-2.145, 4.979, -12.656], [1.532, 4.45, -10.43], [-3.064, 7.105, -10.433], [-4.629, 4.446, -10.426], [0.006, 1.77, -10.404], [-1.573, 4.466, -10.389], [-0.017, 3.562, -9.795], [-4.599, 6.217, -9.767], [3.072, 3.565, -9.776], [-3.09, 3.555, -9.754], [-1.54, 6.234, -9.733], [3.073, 3.561, -7.882], [-0.008, 3.561, -7.888], [-4.612, 6.221, -7.873], [-3.085, 3.557, -7.867], [-1.542, 6.226, -7.855], [1.533, 2.672, -7.258], [-1.541, 2.671, -7.25], [-0.003, 0.011, -7.244], [-3.08, 5.333, -7.236], [-0.004, 5.331, -7.24], [-3.079, 5.331, -5.348], [-1.539, 2.667, -5.355], [-0.001, 5.33, -5.35], [-0.002, 0.006, -5.352], [1.536, 2.668, -5.358], [1.536, 0.893, -4.719], [-3.078, 3.554, -4.718], [-1.539, 6.221, -4.719], [3.074, 3.555, -4.721], [-0.002, 3.554, -4.72], [1.538, 0.888, -2.831], [-3.077, 3.553, -2.831], [-1.538, 6.217, -2.831], [3.077, 3.553, -2.831], [0.0, 3.553, -2.831], [0.0, 1.776, -2.204], [-4.615, 4.441, -2.204], [-3.077, 7.105, -2.204], [1.538, 4.441, -2.204], [-1.538, 4.441, -2.204], [0.0, 1.776, -0.317], [-4.615, 4.441, -0.317], [-3.077, 7.105, -0.317], [1.538, 4.441, -0.317], [-1.538, 4.441, -0.317], [-3.077, 5.329, 0.307], [-1.538, 2.664, 0.307], [0.0, 5.329, 0.307], [0.0, 0.0, 0.307], [1.538, 2.664, 0.307], [-3.077, 5.329, 2.2], [-1.538, 2.664, 2.2], [0.0, 5.329, 2.2], [0.0, 0.0, 2.2], [1.538, 2.664, 2.2], [0.0, 1.776, 2.831], [-4.615, 4.441, 2.831], [-3.077, 7.105, 2.831], [1.538, 4.441, 2.831], [-1.538, 4.441, 2.831], [0.005, 1.778, 4.715], [-4.609, 4.436, 4.726], [-3.075, 7.098, 4.708], [1.53, 4.444, 4.728], [-1.548, 4.432, 4.731], [1.541, 0.888, 5.335], [-3.082, 3.542, 5.395], [-1.534, 6.212, 5.327], [3.078, 3.551, 5.312], [-0.008, 3.55, 5.367], [3.086, 3.543, 7.172], [-1.563, 6.204, 7.208], [-4.594, 6.203, 7.23], [-0.015, 3.545, 7.265], [-3.09, 3.558, 7.336], [-6.144, 5.328, 7.796], [1.547, 2.668, 7.815], [-3.072, 5.345, 7.846], [-1.536, 2.616, 7.897], [-0.046, 5.318, 7.914], [1.855, 2.665, 9.648], [-1.688, 7.904, 9.659], [-1.494, 2.228, 9.744], [-0.477, 5.35, 9.748], [-2.914, 5.824, 9.973], [0.45, 1.692, 11.189], [1.262, 4.647, 11.274], [-4.876, 4.34, 11.379], [-1.343, 3.84, 11.397], [3.071, 2.525, 11.829], [-1.312, 1.938, 13.431], [-4.138, 6.022, 13.403], [-0.432, 5.259, 13.483], [0.982, 3.1, 13.678], [-2.788, 3.937, 13.647], [-1.682, 7.468, 13.774], [-2.248, 5.699, 15.536], [1.45, 4.855, 15.542], [0.38, 1.29, 15.566], [-4.532, 4.357, 15.614], [-0.867, 3.539, 15.601], [2.683, 2.618, 15.516], [-1.719, 7.485, 17.613], [-2.706, 3.952, 17.621], [0.938, 3.066, 17.608], [-1.39, 1.746, 17.612], [-4.01, 6.15, 17.623], [-0.403, 5.28, 17.63], [2.713, 2.634, 19.682], [-4.531, 4.37, 19.667], [-0.902, 3.502, 19.614], [0.417, 1.29, 19.662], [-2.234, 5.71, 19.668], [1.398, 4.837, 19.641]]}}], "notes_on_the_results": {"notes": ["the chemical potentials given are in the middle of the range that the two crystals allow; the search could add or remove atoms at those, as if from a reservoir, and the interface energy includes what that gained; had the two crystals been their only source, with pure elements left over, the same cells would give about 1.4 J/m², or less if those elements reacted in turn"]}, "run_times": ["structure search with the learned potential PET-MAD, 3 runs (126 to 222 atoms): 675 to 1,256 s each on 16 vCPUs (AMD EPYC).", "r²SCAN relaxation in our DFT code, 3 runs (126 to 222 atoms): 98 to 413 s each on 16 vCPUs (AMD EPYC).", "r²SCAN single point in our DFT code (222 atoms): 1,908 s on 16 vCPUs (AMD EPYC).", "r²SCAN single point in our DFT code, 2 runs (126 to 160 atoms): 156 to 197 s each on 16 vCPUs (AMD EPYC)."]}